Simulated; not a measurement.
{"formula": "CsBa2Ti2F11", "space_group": "I-4m2", "property": "magnetic ground state among collinear orders", "method": {"name": "r²SCAN+U (U = 1.4 eV on Ti)", "program": "dft", "known_error": "On oxides and halides with a U in our tests, it told rightly whether a magnet has a net moment or is an antiferromagnet in 158 of 184, missed measured ordered moments by 0.3 μB on average, and gave an order to 10 of 11 that really have none. Its competing phases and elements may have used any of our builds. Put on one zero, their energies agreed within 0.13 meV per atom in nine of ten, but about one magnetic run in fifty ended in another state."}, "notes": ["The moments are spins alone, and a site's is that within a sphere whose radius is about 0.4 of its atom's shortest bond.", "In our tests on five chlorides and bromides, the gap in r²SCAN with a U was up to 1.5 eV too narrow. We have tested no fluoride, whose gap may be several eV too narrow.", "A U can give moments to a compound with one d electron that really has none, as it does the metal SrVO₃, and VO₂, whose ions really pair.", "With a U, an order of the d orbitals can distort a crystal far more than it really does."], "caution": "Some of these results are doubtful; see the notes after them.", "values": {"magnetic_order": "ferromagnetic", "kind_of_order_is_decided_in_this_method": false, "net_moment_μB_per_formula_unit": 2.0, "magnetisation_T": 0.082, "site_moments_μB": {"Ti": 0.72}, "list_of_orders": [{"order": "spins opposed in none of the Ti–Ti pairs at 3.97 Å and all at 5.85 Å", "energy_meV_per_magnetic_atom": 0.0}, {"order": "spins opposed in none of the Ti–Ti pairs at 3.97 Å and half at 5.85 Å", "energy_meV_per_magnetic_atom": 0.0}, {"order": "parallel spins", "energy_meV_per_magnetic_atom": 0}, {"order": "spins opposed in half of the Ti–Ti pairs at 3.97 Å and half at 5.85 Å", "energy_meV_per_magnetic_atom": 2.2}, {"order": "spins opposed in all of the Ti–Ti pairs at 3.97 Å and all at 5.85 Å", "energy_meV_per_magnetic_atom": 4.4}]}, "structure": {"cell": {"a": 5.967, "c": 16.048}, "sites": [["Cs", "2a", 0, 0, 0], ["Ba", "2c", 0, 0.5, 0.25], ["Ba", "2d", 0, 0.5, 0.75], ["Ti", "4e", 0, 0, 0.3762], ["F", "2b", 0, 0, 0.5], ["F", "4e", 0, 0, 0.2515], ["F", "16j", 0.2276, 0.2343, 0.3642]], "relaxed_in": "r²SCAN+U (U = 1.4 eV on Ti)", "starting_structure": "a calculated one, made by putting other elements into a structure from the Materials Project or the Crystallography Open Database and relaxing it with the learned potential PET-OMat"}, "ground_state": {"method": "r²SCAN+U", "program": "dft", "energy_above_hull_meV_per_atom": 13}, "notes_on_the_results": {"notes": ["By their coarse meshes of k-points, the list's energies can be several meV off.", "The crystal's structure is within 0.1 Å of space group I4/mmm.", "The crystal's relaxation began in space group I4/mmm with 16 atoms in the primitive cell, and didn't keep that symmetry.", "The magnetic order is undecided, since the lowest states are too close to rank with confidence. One of them has opposed spins and no net moment, and the values are for another. The pairs that F bridges at over 140° are Ti–F–Ti at 3.97 Å (180°).", "This is the lowest state found from eight collinear starts. The list's distances and energies, per Ti, are from rougher runs with fewer k-points, on the structure relaxed from parallel spins. With the full k-points, and relaxed only where that promised a gain, the best other state lies within 0.1 meV per Ti of it. In the rougher runs, an opposed order at 0.0 meV per Ti has a gap in r²SCAN+U that is 0.07 eV wider than parallel spins'. The list leaves out further states, from +4.4 up.", "The electrons with a U may settle in several states, and this is the lowest that a search found in this cell. The orbitals with a U have less symmetry than the starting structure, and the atoms were free to follow. A run that starts from free atoms' orbitals, with high parallel spins, ends instead in another insulating state. That lies 38 meV per atom above the lowest state that a search of the orbitals finds, with both on a starting guess that a learned potential had relaxed and DFT hadn't."]}}